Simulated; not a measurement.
{"formula": "Li3VF6", "space_group": "Pna2_1", "property": "effective masses", "method": {"name": "r²SCAN+U without spin–orbit coupling or phonons, as the bare bands' conductivity masses, averaged over each edge's carriers at 300 K", "program": "The DFT code and BoltzTraP2 26.3.1"}, "notes": ["A carrier's mass is the harmonic mean over directions.", "The distance to the next band is the least at one k-point, among the states within 0.1 eV of the edge.", "A density-of-states mass is that of one band with both spins which would hold as many carriers.", "The moments are held in their order, which a real crystal may have lost at 300 K. Another order, even of nearly the same energy, can halve or double a heavy mass.", "Values are capped at 50 mₑ. A heavier mass is only rough, and the interpolation's noise can make it far too light.", "These masses can depend strongly on the U, and with the same U two codes differed by a quarter in one of our tests. Real carriers in such a crystal may hop as small polarons, which are left out.", "Coordinates of k are in the reciprocal axes of the conventional cell.", "The remaining notes are on the crystal's structure and ground state.", "In our tests on five chlorides and bromides, the gap in r²SCAN with a U was up to 1.5 eV too narrow. We have tested no fluoride, whose gap may be several eV too narrow.", "r²SCAN+U can choose the wrong magnetic order, or give one to a crystal that really has none."], "caution": "Some of these results are doubtful; see the notes after them.", "values": {"electron_mass_mₑ": 41, "electron_masses_by_direction_mₑ": {"along a": 29, "along b": 40, "along c": "over 50"}, "electron_density_of_states_mass_mₑ": 12, "effective_density_of_conduction_states_at_300_K_per_cm3": 1.1e+21, "conduction_bottom_at": "Γ", "distance_to_the_next_conduction_band_of_its_spin_eV": 0.0, "distance_to_the_conduction_bottom_of_the_other_spin_eV": 1.24, "hole_mass_mₑ": "over 50", "hole_masses_by_direction_mₑ": {"along a": "over 50", "along b": "over 50", "along c": "over 50"}, "hole_density_of_states_mass_mₑ": 21, "effective_density_of_valence_states_at_300_K_per_cm3": 2.5e+21, "valence_top_at": "zone-boundary point k = (0, 0.5, 0.5)", "distance_to_the_next_valence_band_of_its_spin_eV": 0.0, "distance_to_the_valence_top_of_the_other_spin_eV": "over 3"}, "structure": {"cell": {"a": 9.477, "b": 8.46, "c": 5.01}, "sites": [["Li", "4a", 0.1014, 0.0559, 0], ["Li", "4a", 0.1246, 0.6351, 0.4931], ["Li", "4a", 0.1496, 0.4473, 0.9959], ["V", "4a", 0.1288, 0.2593, 0.498], ["F", "4a", 0.0097, 0.4191, 0.6779], ["F", "4a", 0.0202, 0.0918, 0.6519], ["F", "4a", 0.0221, 0.2555, 0.1669], ["F", "4a", 0.2311, 0.4389, 0.3495], ["F", "4a", 0.241, 0.2639, 0.82], ["F", "4a", 0.2505, 0.1072, 0.3135]], "relaxed_in": "r²SCAN+U (U = 1 eV on V)", "starting_structure": "a calculated one from the Materials Cloud three-dimensional crystals database, as copied in the data set Massive Atomic Diversity"}, "ground_state": {"method": "r²SCAN+U", "program": "dft", "energy_above_hull_meV_per_atom": 0, "magnetic_order": "ferromagnetic", "kind_of_order_is_decided_in_this_method": false}, "notes_on_the_results": {"notes": ["Electrons, whose edge lies at Γ: 29.1 mₑ along a, 40.1 along b and 75 along c, with a harmonic mean of 41.3. Their density-of-states mass, that of one band with both spins which would hold as many carriers as all their valleys do, is 12.3 mₑ. At the edge's own wavevector, the next band of its spin lies 0.08 eV higher. Among the states within 0.1 eV of the edge, that vertical distance falls to zero. The other spin's edge lies about 1.24 eV higher.", "The valence band comes within 0.02 eV of its top at Γ too.", "Holes, whose edge lies at the zone-boundary point k = (0, 0.5, 0.5): 68 mₑ along a, 70 along b and 91 along c, with a harmonic mean of 75. Their band comes within 0.02 eV of that edge at Γ, where the gap counts as direct. Their density-of-states mass, that of one band with both spins which would hold as many carriers as all their valleys do, is 21.4 mₑ. Two bands of one spin meet at the edge. The other spin's edge lies about 3.38 eV lower.", "The gap of these bands, 1.85 eV, is well under HSE06's, 3.67, but HSE06 can overstate the gaps of such compounds, so either may be the nearer.", "The remaining notes are on the crystal's structure and ground state.", "The magnetic order is undecided, since the lowest states are too close to rank with confidence.", "The gap depends on the order: in r²SCAN+U and on the same k-points, another state, with opposed spins and no net moment, has a gap that is 0.06 eV wider."], "on_the_method": {"known_error": "We have no test on magnets or on bands as narrow as its electrons' and holes', whose masses depend strongly on the functional and the U, and whose real carriers often hop as small polarons."}}, "run_times": {"this_property": ["r²SCAN+U single point with band energies, 5 runs (40 atoms, 108 k-points, spin-polarised): from 41 s (bands at 2 k-points) to 5.6 min (bands at 320 k-points) on 16 vCPUs (AMD EPYC), summing to 13 min.", "BoltzTraP2, band interpolation and Boltzmann transport (40 atoms, 12 bands, 68 irreducible k-points): 6 s on 4 vCPUs (AMD EPYC).", "Together these used 3.4 vCPU-hours."]}}